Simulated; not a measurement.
{"formula": "Na4IrSbO6", "space_group": "C2", "property": "refractive index and optical absorption", "method": {"name": "r²SCAN by independent particles, moved to HSE06's gap, without excitons, local fields, phonons or spin–orbit coupling", "program": "dft", "known_error": "In our tests on 54 crystals with direct gaps over 1.2 eV, it missed the refractive index measured below the gap by 3% on average, while Abbe numbers were about a quarter too high, and absorption near the edge was often only half the measured."}, "notes": ["If p, d or f levels of Ir and Sb form a band edge, spin–orbit coupling mixes them, which can brighten a weak or forbidden transition, though not one that parity forbids, and can shrink the spread between polarisations.", "If this gap lies between the filled and the empty d levels of Ir, excitations within that shell can absorb light far below it.", "The onsets share the error of HSE06's gap. We have no test on such crystals, and in our tests on nine compounds of Pd, Pt or Ir without moments, none an oxide, fluoride or chloride, HSE06 missed the measured gap by 0.3 eV on average, either way.", "The remaining notes are on the crystal's structure and ground state.", "In our tests on compounds of Rh, Ir, Pd, Pt or Au with oxygen or a halogen, the gap in r²SCAN was typically 30 to 50% narrower than HSE06's, which may itself be too wide.", "With spin–orbit coupling a gap in r²SCAN is usually too narrow, so it needn't be nearer the real one than the gap without."], "caution": "Some of these results are doubtful; see the notes after them.", "structure": {"cell": {"a": 5.471, "b": 9.469, "c": 5.618, "beta": 109.06}, "sites": [["Na", "2a", 0, 0, 0], ["Na", "2a", 0, 0.3179, 0], ["Na", "2a", 0, 0.6726, 0], ["Na", "2b", 0, 0.161, 0.5], ["Ir", "2b", 0, 0.8286, 0.5], ["Sb", "2b", 0, 0.4946, 0.5], ["O", "4c", 0.2068, 0.6564, 0.7096], ["O", "4c", 0.2394, 0.4817, 0.2908], ["O", "4c", 0.2447, 0.3461, 0.7091]], "relaxed_in": "r²SCAN", "starting_structure": "a calculated one from the Open Quantum Materials Database"}, "values": {"refractive_index_at_long_wavelengths": 1.95, "electronic_permittivity": 3.81, "refractive_index_at_589_nm": 2.01, "refractive_index_at_589_nm_by_polarisation": {"perpendicular to the ab plane": 1.88, "along b": 2.06, "along a": 2.07}, "birefringence_at_long_wavelengths": 0.154, "birefringence_at_589_nm": 0.188, "abbe_number": 21, "onset_of_direct_absorption_at_1_per_μm_eV": 3.43, "onset_above_band_gap_eV": 0.57, "onset_of_direct_absorption_at_10_per_μm_eV": 3.88, "direct_absorption_at_589_nm_per_μm": 0, "efficiency_of_an_ideal_solar_cell_0.5_μm_thick_by_direct_absorption_percent": 1.7}, "ground_state": {"method": "r²SCAN", "program": "dft", "energy_above_hull_meV_per_atom": 2, "magnetic_order": "none"}, "notes_on_the_results": {"notes": ["Every transition is moved up by 1.11 eV, which makes the least direct gap 3.04 eV, as in HSE06. The band gap in HSE06 is 2.86 eV, and without phonons nothing is absorbed between the two.", "The transition across r²SCAN's least direct gap, at Γ, is forbidden or nearly so: its Kane energy 2|p|²/m is under 0.01 eV. The first transition at that point whose mean Kane energy is 1 eV or more lies 2.52 eV higher.", "Direct absorption that is under 1 per μm, but can still matter in a thick piece, begins at the least direct gap of 3.04 eV.", "Some polarisation reaches 1 per μm at 3.35 eV, and at 3.68 eV all of them do, a spread of 0.33 eV. The first polarisation lies along a and the last perpendicular to the ab plane, 89° apart.", "Up to 10 eV, the mean ε₂, smoothed by 0.1 eV, has peaks of 1.5 at 4.0 eV, 2.3 at 4.8 eV and 6.6 at 7.1 eV.", "Sunlight (AM1.5G) offers 2.7 mA/cm² above the band gap of 2.86 eV, of which a film 500 nm thick on a mirror, with no reflection at its front, absorbs 0.7 by direct transitions. With only the radiative loss of a perfect absorber with that gap, a film's efficiency would be 1.7%.", "Spin–orbit coupling, which is left out, narrows the least direct gap by 0.25 eV, and may move the onsets by as much."]}, "run_times": {"this_property": ["HSE06 single point with band energies (12 atoms, 84 k-points, bands at 4 k-points): 34 s on 16 vCPUs (Intel Xeon).", "r²SCAN single point with independent-particle optics (12 atoms, 5×5×5 k-mesh, 90 bands, k·p interpolation between the k-points): 70 s on 4 vCPUs (Intel Xeon).", "r²SCAN single point with independent-particle optics (12 atoms, 5×5×5 k-mesh, 1 k-point for the optics, 22 empty bands): 29 s on 4 vCPUs (Intel Xeon).", "Together these used 16 vCPU-minutes."]}}